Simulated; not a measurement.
{"formula": "Li3Fe3CrO8", "space_group": "C2/m", "property": "magnetic ground state among collinear orders", "method": {"name": "r²SCAN+U (U = 2.5 eV on Fe and 1 eV on Cr)", "program": "dft", "known_error": "On oxides and halides with a U in our tests, it told rightly whether a magnet has a net moment or is an antiferromagnet in 158 of 184, missed measured ordered moments by 0.3 μB on average, and gave an order to 10 of 11 that really have none. Its competing phases and elements may have used any of our builds. Put on one zero, their energies agreed within 0.13 meV per atom in nine of ten, but about one magnetic run in fifty ended in another state."}, "notes": ["The moments are spins alone, and a site's is that within a sphere whose radius is about 0.4 of its atom's shortest bond.", "A label such as Fe2 counts that element's sites, in the structure's order.", "In our tests on oxides, the gap in r²SCAN with a U missed measured ones by 0.5 eV on average, and was about as often too wide as too narrow.", "With a U, an order of the d orbitals can distort a crystal far more than it really does."], "caution": "Some of these results are doubtful; see the notes after them.", "values": {"magnetic_order": "ferrimagnetic", "kind_of_order_is_decided_in_this_method": false, "net_moment_μB_per_formula_unit": 3.0, "magnetisation_T": 0.24, "site_moments_μB": {"Fe2": 3.98, "Fe1": -3.94, "Cr": -1.75, "O2": 0.12, "O1": 0.21}, "list_of_orders": [{"order": "spins opposed in none of the Fe–Fe pairs at 2.95 Å, all of the Cr–Fe pairs at 2.95 Å and half of the Fe–Fe pairs at 5.11 Å", "energy_meV_per_magnetic_atom": -11.2}, {"order": "Cr opposed to Fe (spins opposed in none of the Fe–Fe pairs at 2.95 Å, all of the Cr–Fe pairs at 2.95 Å and none of the Fe–Fe pairs at 5.11 Å)", "energy_meV_per_magnetic_atom": -9.5}, {"order": "spins opposed in 2/3 of the Fe–Fe pairs at 2.95 Å, 2/3 of the Cr–Fe pairs at 2.95 Å and half of the Fe–Fe pairs at 5.11 Å", "energy_meV_per_magnetic_atom": -8.9}, {"order": "the ground state's order (spins opposed in 2/3 of the Fe–Fe pairs at 2.95 Å, 2/3 of the Cr–Fe pairs at 2.95 Å and 2/3 of the Fe–Fe pairs at 5.11 Å)", "energy_meV_per_magnetic_atom": -8.8}, {"order": "parallel spins", "energy_meV_per_magnetic_atom": 0}]}, "structure": {"cell": {"a": 10.246, "b": 5.867, "c": 5.873, "beta": 124.93}, "sites": [["Li", "2a", 0, 0, 0], ["Li", "4e", 0.25, 0.25, 0], ["Fe", "2d", 0, 0.5, 0.5], ["Fe", "4f", 0.25, 0.25, 0.5], ["Cr", "2c", 0, 0, 0.5], ["O", "4i", 0.2331, 0, 0.7193], ["O", "4i", 0.2626, 0, 0.2756], ["O", "8j", 0.0062, 0.2339, 0.2826]], "relaxed_in": "r²SCAN+U (U = 2.5 eV on Fe and 1 eV on Cr)", "starting_structure": "a calculated one from the Alexandria database"}, "ground_state": {"method": "r²SCAN+U", "program": "dft", "energy_above_hull_meV_per_atom": 83}, "notes_on_the_results": {"notes": ["By their coarse meshes of k-points, the list's energies can be several meV off.", "The crystal's structure is within 0.1 Å of space group R-3m.", "The crystal's relaxation began in space group R-3m with 15 atoms in the primitive cell, and didn't keep that symmetry.", "The magnetic order is undecided, since the lowest states are too close to rank with confidence. One of them has opposed spins and no net moment, and the values are for another. Spins are parallel out to 2.93 Å, and opposed in all of the Cr–Fe2 pairs at 2.95 Å and in all of the Fe1–Fe2 pairs at 2.95 Å.", "This is the lowest state found from 15 collinear starts. The list's distances and energies, per Fe or Cr atom, are from rougher runs with fewer k-points, on the structure relaxed from parallel spins. With the two compared states relaxed and with the full k-points, this state lies 18.5 meV per Fe or Cr atom below parallel spins. The order that is lowest in the list has no final run to set against this one, so the pattern of the opposed spins is in doubt. The list leaves out further states, from −4.6 up.", "The electrons with a U may settle in several states, and this is the lowest that a search found in this cell. The orbitals with a U have less symmetry than the starting structure, and the atoms were free to follow. A run that starts from free atoms' orbitals, with high parallel spins, ends instead in a metal. That lies 11 meV per atom above the lowest state that a search of the orbitals finds, with both on a starting guess that a learned potential had relaxed and DFT hadn't."]}}